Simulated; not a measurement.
{"formula": "LaIrIn", "space_group": "C2/m", "property": "electric field gradients and quadrupole couplings", "method": {"name": "r²SCAN", "program": "dft", "known_error": "These runs use's own PAW data, which differ from the ground state's."}, "notes": ["The gradients are for atoms at rest. Vzz is the tensor's principal value of largest size. A coupling is the size of eQVzz/h, for the isotope's tabulated quadrupole moment Q (Stone, IAEA, INDC(NDS)-0833, 2021).", "Spin–orbit coupling is left out, which can move the gradients at and beside Ir and In. In our tests it moved some heavy elements' by next to nothing, and Bi's in Bi₂Se₃ by over half."], "caution": "Some of these results are doubtful; see the notes after them.", "structure": {"cell": {"a": 11.88, "b": 4.744, "c": 5.298, "beta": 102.39}, "sites": [["La", "4i", 0.1318, 0, 0.319], ["Ir", "4i", 0.1992, 0, 0.8567], ["In", "4i", 0.4177, 0, 0.2023]], "relaxed_in": "r²SCAN", "starting_structure": "a guess, made by putting other elements into a structure that a learned potential had relaxed, and scaling its cell"}, "values": {"sites": {"La": {"Vzz_1e21_V_per_m2": 5.3, "asymmetry": 0.58, "isotope": "139La", "quadrupole_coupling_size_MHz": 26.4, "highest_NQR_line_MHz": 5.46}, "Ir": {"Vzz_1e21_V_per_m2": 47.4, "asymmetry": 0.53, "Vzz_axis": "towards a neighbouring La", "isotope": "191Ir", "quadrupole_coupling_size_MHz": 936, "highest_NQR_line_MHz": 489}, "In": {"Vzz_1e21_V_per_m2": 12.1, "asymmetry": 0.89, "isotope": "115In", "quadrupole_coupling_size_MHz": 227, "highest_NQR_line_MHz": 35.2}}}, "ground_state": {"method": "r²SCAN", "program": "dft", "energy_above_hull_meV_per_atom": 18, "magnetic_order": "none"}, "notes_on_the_results": {"notes": ["By Löwdin's projections in the DFT code, Ir's d orbitals hold 8.10 electrons, and dxy + dx²−y² − (dxz + dyz)/2 − dz² is −0.03, with z along the axis of Vzz. These counts move charge from anions to cations, so they compare only between sites with like neighbours, and to about 0.03 electron. A positive imbalance makes Vzz more positive, but uneven p orbitals, which aren't counted, often outweigh it.", "The gradient at Ir is less sure than the known error says.", "At La and In, a coarser mesh of k-points may change the gradient by up to a quarter, or by 0.04 × 10²¹ V/m² where it is small.", "Where the asymmetry is near 1, Vzz's sign and axis say little.", "The remaining notes are on the crystal's structure and ground state.", "The crystal lies 18 meV per atom above another structure of this formula, one from Alexandria in space group Pnma."]}, "run_times": {"this_property": ["r²SCAN single point with electric field gradients (6 atoms, 2,808 k-points): 45 s on 16 vCPUs (Intel Xeon).", "r²SCAN single point with electric field gradients on a coarser k-mesh as a check (6 atoms, 1,452 k-points): 61 s on 4 vCPUs (Intel Xeon).", "r²SCAN single point (6 atoms, 720 k-points): 17 s on 16 vCPUs (Intel Xeon).", "Together these used 21 vCPU-minutes."]}}